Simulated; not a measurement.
{"formula": "Cs2NaUOF5", "space_group": "I4mm", "property": "relaxed structure and formation energy", "method": {"name": "r²SCAN+U (U = 1 eV on uranium)", "program": "dft", "known_error": "On oxides and halides of Ce and uranium in our tests, it missed measured formation enthalpies by 0.04 eV per atom on average."}, "notes": ["A learned potential took the relaxation's first steps, and DFT finished it. No distortion of lower symmetry was looked for, except any that an order of spins or orbitals brings, so the crystal may be unstable against one.", "The values with spin–orbit coupling rest on a further run, with no atom moved and the spins started along c. All the others leave it out.", "The hull is built from a list of measured and predicted phases of these elements, in the same method. Most of those were relaxed by a learned potential and then loosely by DFT, which in a few left the potential's cell as it was.", "The energies of the metals with a U, and of O₂, F₂ and Cl₂, each have a shift that is fitted to measured formation enthalpies.", "In our tests on fluorides of Cr and Co, the method favoured the metal's higher valence by about 0.2 eV per metal atom, which bears on the energy above the hull.", "A label such as F1 counts that element's sites, in the structure's order.", "Our list of phases has no other structure of this formula, so none was compared.", "The moments on uranium are the spins alone, without the orbital moment, which opposes the spin and is usually as large or larger. The real moments on uranium, and their order, may be quite different, or they may vanish.", "Uranium has no stable isotope, so this crystal is radioactive.", "The formation energy isn't corrected for spin–orbit coupling.", "In our tests on UO₂, CeO₂ and CeF₃, the gap in r²SCAN+U was about 1 to 3 eV too narrow (against the measured gaps in Chen and Kaltsoyannis, J. Phys. Chem. C 126, 11426, 2022; Lukens et al., Chemical Science, 2023; and Itoh et al., Journal of Luminescence, 2009).", "With spin–orbit coupling a gap in r²SCAN+U is usually too narrow, so it needn't be nearer the real one than the gap without.", "r²SCAN+U can choose the wrong magnetic order, or give one to a crystal that really has none."], "caution": "Some of these results are doubtful; see the notes after them.", "structure": {"cell": {"a": 6.534, "c": 9.05}, "sites": [["Cs", "4b", 0, 0.5, 0], ["Na", "2a", 0, 0, 0.2371], ["U", "2a", 0, 0, 0.7597], ["O", "2a", 0, 0, 0.9755], ["F", "2a", 0, 0, 0.5102], ["F", "8c", 0.2481, 0.2481, 0.7476]], "relaxed_in": "r²SCAN+U (U = 1 eV on uranium)", "before_relaxation": {"source": "a calculated one from the Alexandria database", "space_group": "I4mm", "cell": {"a": 6.614, "c": 9.238}, "sites": [["Cs", "4b", 0, 0.5, 0], ["Na", "2a", 0, 0, 0.2338], ["U", "2a", 0, 0, 0.7602], ["O", "2a", 0, 0, 0.9726], ["F", "2a", 0, 0, 0.5156], ["F", "8c", 0.2453, 0.2453, 0.7484]]}}, "values": {"formation_energy_eV_per_atom": -3.317, "energy_above_hull_meV_per_atom": 43, "band_gap_eV": 2.25, "gap_is_direct": false, "least_direct_gap_eV": 2.26, "density_g_per_cm3": 5.48, "volume_Å3_per_atom": 19.32, "magnetic_order": "ferromagnetic", "kind_of_order_is_decided_in_this_method": false, "net_moment_μB_per_formula_unit": 2.0, "band_gap_with_spin_orbit_eV": 2.05, "dimensions_of_bonding": 3, "is_polar": true, "nearest_neighbours_Å": {"U–O": 1.95, "U–F": 2.26, "Na–F": 2.33, "Cs–F": 3.22}, "neighbours": {"Cs": "10 F (4 at 3.22, 4 at 3.25 and 2 at 3.27 Å) and 2 O at 3.27 Å [CsF₁₀O₂ cuboctahedron]", "Na": "5 F (4 at 2.33 and 1 at 2.47 Å) and 1 O at 2.37 Å [NaF₅O octahedron]", "U": "1 O at 1.95 Å and 5 F (1 at 2.26 and 4 at 2.30 Å) [UOF₅ octahedron, uneven bonds]", "O": "1 U at 1.95 Å, 1 Na at 2.37 Å and 4 Cs at 3.27 Å", "F1": "1 U at 2.26 Å, 1 Na at 2.47 Å and 4 Cs at 3.27 Å", "F2": "1 U at 2.30 Å, 1 Na at 2.33 Å and 4 Cs (2 at 3.22 and 2 at 3.25 Å)"}, "shortest_distances_of_other_pairs_Å": {"Cs–Na": 3.91, "Cs–U": 3.92}, "lowest_mixture_of_other_formulas": [{"formula": "Cs2UF6", "space_group": "Cmcm", "share_of_atoms": 0.45, "formation_energy_eV_per_atom": -3.644, "structure_is_by_analogy": true}, {"formula": "CsF", "space_group": "Fm-3m", "share_of_atoms": 0.2, "formation_energy_eV_per_atom": -2.867, "structure_is_from": "the Materials Project"}, {"formula": "NaF", "space_group": "Fm-3m", "share_of_atoms": 0.2, "formation_energy_eV_per_atom": -2.962, "structure_is_from": "the Materials Project"}, {"formula": "UO2", "space_group": "Cmce", "share_of_atoms": 0.15, "formation_energy_eV_per_atom": -3.696, "structure_is_from": "our own calculations"}], "energy_above_that_mixture_meV_per_atom": 43}, "notes_on_the_results": {"notes": ["The lowest orders that were compared lie within 1 meV per magnetic atom of each other, so in this method the crystal would order only below about 10 K, if at all, unless other pairs of spins couple more strongly.", "Through its 1 O and 5 F, Na shares corners with 6 U. Through its 1 O and 5 F, U shares corners with 6 Na. That count leaves out Cs.", "The formation energy is relative to bcc Cs, bcc Na, uranium's fitted energy, O₂'s fitted energy and F₂'s fitted energy.", "The magnetic order is undecided, since the lowest states are too close to rank with confidence.", "An order of the f orbitals strains the crystal by up to 0.4% and shifts atoms by up to 0.03 Å, which is averaged out in the structure that is given.", "Occupations of the f shells' natural orbitals, out of 1 for each spin, with U = 1 eV on uranium: U, majority 1.00 × 2, 0.22, 0.10 × 2, 0.04, 0.03 and minority 0.14, 0.09, 0.08, 0.04 × 2, 0.02, 0.00. These 5f orbitals are found without spin–orbit coupling, which would mix them, so the real states are combinations of them.", "The electrons with a U may settle in several states, and this is the lowest that a search found in this cell. The orbitals with a U have less symmetry than the starting structure, and the atoms were free to follow.", "The band gap is indirect, from the zone-boundary point k = (0, 0, 1) to the zone-boundary point k = (0.5, 0, 0.5). Both edges of the gap belong to the majority spin. The least direct gap within one spin lies at the zone-boundary point k = (0.5, 0, 0.5). Here k is in the reciprocal axes of the conventional cell."]}, "run_times": {"relaxation_and_ground_state": ["The learned potential PET-OMat, first guess at the structure, which DFT may not use (10 atoms): 9 s on 4 vCPUs (AMD EPYC).", "r²SCAN+U single point, 13 runs: from 15 s (10 atoms, 48 k-points, light settings) to 91 s (10 atoms, 75 k-points, spin-polarised) on 4 vCPUs (Intel Xeon), summing to 10 min.", "r²SCAN+U single point, 2 runs (20 atoms, 24 k-points, spin-polarised, light settings): 14 to 19 s each on 16 vCPUs (Intel Xeon).", "r²SCAN+U search for the lowest filling of the orbitals, 3 runs (10 atoms, 16 k-points, spin-polarised, light settings): 25 to 50 s each on 4 vCPUs, summing to 1.8 min.", "r²SCAN+U relaxation (10 atoms, 75 k-points, spin-polarised, 8 steps): 5.6 min on 4 vCPUs (Intel Xeon).", "r²SCAN+U relaxation, 4 runs (spin-polarised): from 42 s (10 atoms, 48 k-points, 6 steps) to 2.3 min (20 atoms, 96 k-points, 2 steps) on 16 vCPUs (Intel Xeon), summing to 4.5 min.", "r²SCAN+U single point with band energies, 2 runs (10 atoms, 192 k-points, spin-polarised): 28 s (bands at 21 k-points) and 87 s (bands at 108 k-points) on 16 vCPUs (Intel Xeon).", "r²SCAN+U single point with band energies (10 atoms, 3×3×3 k-mesh, bands at 14 k-points, spin-polarised): 48 s on 4 vCPUs (Intel Xeon).", "r²SCAN+U+SOC single point with band energies, 2 runs (10 atoms, 3×3×3 k-mesh): 40 s (bands at 14 k-points) and 2.4 min (with a search for the band edges over many further k-points) on 16 vCPUs (Intel Xeon).", "Together these used 3.9 vCPU-hours."]}}